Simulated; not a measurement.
{"formula": "NbFeGe", "space_group": "P-62m", "property": "magnetocrystalline anisotropy and orbital moments", "method": {"name": "r²SCAN with spin–orbit coupling, in the projected form, by second variation, summed by tetrahedra, without the spins' canting", "program": "dft", "known_error": "On 20 ferromagnetic metals in our tests, given their measured structures and orders, it had the measured easy direction for 16 and the anisotropy constant within a factor of two for 10, but another order can reverse its sign. r²SCAN has no unique form for spins that can tilt. On 60 random magnets with small cells, in the DFT code but with smearing, older PAW data and coarser k-meshes, the spin–orbit part in its multicollinear form, which we trust less, differed from the projected form's by a median of 21%, and had the other sign for 6."}, "notes": ["The anisotropy is for 0 K, and includes the dipolar energy. We haven't tested the orbital moments against measurements.", "An element's sites are numbered as they come in the structure.", "The remaining notes are on the crystal's structure and ground state.", "r²SCAN puts the magnetic metals Cr, Fe and Co too low in energy beside many of their compounds, so one that has been made can seem unstable, most of all where that element is among its competing phases.", "r²SCAN can give a metal moments that are too large, or that the real one lacks, and can choose the wrong order."], "caution": "The crystal's structure or ground state is in some doubt; see the notes after the results.", "values": {"anisotropy_constant_MJ_per_m3": 0.12, "anisotropy_energy_meV_per_magnetic_atom": 0.034, "easy_axis": "c", "hard_axis": "[120]", "direction_is_clear_of_the_k_point_error": true, "orbital_moments_μB": {"spins along c": {"Nb": 0.001, "Fe": 0.077}, "spins along a": {"Nb": 0.007, "Fe": 0.073}}}, "structure": {"cell": {"a": 6.546, "c": 3.553}, "sites": [["Nb", "3f", 0.4092, 0, 0], ["Fe", "3g", 0.7466, 0, 0.5], ["Ge", "1a", 0, 0, 0], ["Ge", "2d", "1/3", "2/3", 0.5]], "relaxed_in": "r²SCAN", "starting_structure": "a calculated one from the Alexandria database"}, "ground_state": {"method": "r²SCAN", "program": "dft", "energy_above_hull_meV_per_atom": 19, "magnetic_order": "antiferromagnetic"}, "notes_on_the_results": {"notes": ["In the calculated order, spins are parallel out to 3.55 Å, and opposed in 2/3 of the Fe–Fe pairs at 4.30 Å and in none at 4.57 Å. The real crystal's pattern can be another.", "Spin–orbit coupling is added to the collinear state by second variation. In r²SCAN the spin moments within atomic spheres are Nb ±0.03 and 0.00; Fe ±2.46 and ±2.39; Ge1 ±0.04 μB.", "The easiest direction is c. Spins along a cost 0.0341 meV per magnetic atom more, and along [120], the hardest, 0.0737. The barrier between the first two is K = 0.124 MJ/m³, to within about 0.060 from the k-points and how they are summed. The order has less symmetry than the crystal, and this is for the domain whose spins are reversed by the shortest step along [110] and kept by that along a.", "In meV per magnetic atom, the energy along a less that along c is made of +0.066 from spin–orbit coupling in second variation with smearing, −0.033 from removing the smearing and +0.001 from the dipolar fields between the atoms (without a sample's shape). Half the change in each element's spin–orbit energy is Nb +0.103, Fe −0.046, Ge +0.015. That splits what two elements cause together equally between them, and would add up to the first part if second order were exact. The shares leave out what removing the smearing adds, so they are at best a rough guide to which element causes the anisotropy.", "Orbital moments are means over a site's atoms, projected on orthogonalised (Löwdin) atomic orbitals, in second variation, and positive where parallel to the atom's spin.", "The dipolar part is summed over the spin density of the run without spin–orbit coupling. It leaves out each atom's field on itself, taking an atom to be all the points that lie nearest to it. With touching spheres as the atoms, it would be +0.0026 meV per magnetic atom, in place of +0.0015.", "In its projected form, r²SCAN sees the spin density only along the direction that is being tested, so a tilt of the spins away from that direction has no exchange field. Symmetry lets the spins cant when they lie along some of these directions. The projected form leaves out the energy of that canting, which can exceed the whole anisotropy, and reverse its sign.", "The finest k-mesh has 1,296 points. The directions' energies are summed on it by tetrahedra, which have no smearing but converge more slowly with the k-mesh. The density, the spin and orbital moments and the elements' shares have a Gaussian smearing of 0.1 eV. The PAW data and the cutoff, of 561 eV, are the defaults of the DFT code.", "The remaining notes are on the crystal's structure and ground state.", "The crystal lies 19 meV per atom above another structure of this formula, one from our own calculations in space group P4/nmm.", "A non-collinear magnetic order, of which none was calculated, is likely to be lower.", "In its magnetic order, a distortion strains the crystal by up to 0.3% and shifts atoms by up to 0.03 Å, which is averaged out in the structure that is given."]}, "run_times": {"this_property": ["r²SCAN single point (18 atoms, 162 k-points, spin-polarised): 36 s on 8 vCPUs (Intel Xeon).", "NumPy and SciPy, dipolar sum over the spin density: 7 s on 8 vCPUs (Intel Xeon).", "r²SCAN single point with force-theorem magnetic anisotropy, continued from the converged state (18 atoms, 162 k-points, 1,296-point k-mesh for the non-self-consistent bands, spin-polarised): 11 min on 8 vCPUs (Intel Xeon).", "Together these used 90 vCPU-minutes."]}}